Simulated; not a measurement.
{"formula": "Gd2MoO6", "space_group": "I-42m", "property": "refractive index and optical absorption", "method": {"name": "r²SCAN by independent particles, moved to HSE06's gap, without excitons, local fields, phonons or spin–orbit coupling", "program": "dft", "known_error": "We have no test on magnets, and in our tests on 54 other crystals with direct gaps over 1.2 eV, it missed the refractive index measured below the gap by 3% on average."}, "notes": ["In a magnet one shift for all transitions is crude, and those within an ion's own shell, which colour many such crystals, are missing. r²SCAN misplaces the f levels of Gd, so the transitions from or to them are unreliable.", "The onsets share the error of HSE06's gap. In our tests on 35 oxides of early transition metals to which it gave over 4 eV, HSE06's gap was always wider than the measured one, mostly an edge of absorption, by 1.0 eV on average.", "The remaining notes are on the crystal's structure and ground state.", "In a wide-gap oxide of Ti, V, Nb, Ta, Mo or W, the gap in r²SCAN is typically 0 to 15% below the measured edge of absorption, by our tests.", "r²SCAN can choose the wrong magnetic order, or give one to a crystal that really has none."], "values": {"refractive_index_at_long_wavelengths": 2.03, "electronic_permittivity": 4.12, "refractive_index_at_589_nm": 2.07, "refractive_index_at_589_nm_by_polarisation": {"across c": 2.06, "along c": 2.1}, "birefringence_at_long_wavelengths": 0.027, "birefringence_at_589_nm": 0.03, "abbe_number": 32, "onset_of_direct_absorption_at_1_per_μm_eV": 5.23, "onset_above_band_gap_eV": 0.29, "onset_of_direct_absorption_at_10_per_μm_eV": 5.31, "direct_absorption_at_589_nm_per_μm": 0, "efficiency_of_an_ideal_solar_cell_0.5_μm_thick_by_direct_absorption_percent": 0.0}, "structure": {"cell": {"a": 4.127, "c": 15.593}, "sites": [["Gd", "4e", 0, 0, 0.317], ["Mo", "2a", 0, 0, 0], ["O", "4d", 0, 0.5, 0.25], ["O", "8i", 0.2393, 0.2393, 0.0692]], "relaxed_in": "r²SCAN", "starting_structure": "a calculated one from the Alexandria database"}, "ground_state": {"method": "r²SCAN", "program": "dft", "energy_above_hull_meV_per_atom": 77, "magnetic_order": "antiferromagnetic"}, "notes_on_the_results": {"notes": ["Every transition is moved up by 1.14 eV, which makes the least direct gap 5.20 eV, as in HSE06. The band gap in HSE06 is 4.94 eV, and without phonons nothing is absorbed between the two.", "The transition across r²SCAN's least direct gap, at Γ, is weak: its Kane energy 2|p|²/m is 0.21 eV, as a mean over polarisations (0.32 across c and 0.00 along c). The first transition at that point whose mean Kane energy is 1 eV or more lies 0.67 eV higher.", "The polarisations' onsets lie close together: their spread, from where one reaches 1 per μm to where all do, is 0.02 eV.", "Up to 12 eV, the mean ε₂, smoothed by 0.1 eV, has 5 peaks, of which the lowest in energy and the most prominent are 5.8 at 6.2 eV, 4.9 at 8.3 eV, 5.4 at 9.3 eV and 6.3 at 9.9 eV.", "The remaining notes are on the crystal's structure and ground state.", "The crystal lies 77 meV per atom above another structure of this formula, one from the Materials Project in space group C2/c."]}, "run_times": {"this_property": ["HSE06 single point with band energies (9 atoms, 75 k-points, bands at 7 k-points, spin-polarised): 31 s on 16 vCPUs (AMD EPYC).", "r²SCAN single point with independent-particle optics (9 atoms, 400 k-points, 200-point k-mesh for the optics, 101 bands, k·p interpolation between the k-points, spin-polarised): 2.3 min on 4 vCPUs (AMD EPYC).", "r²SCAN single point with independent-particle optics (9 atoms, 400 k-points, 1 k-point for the optics, 46 empty bands, spin-polarised): 2.2 min on 4 vCPUs (AMD EPYC).", "Together these used 26 vCPU-minutes."]}}